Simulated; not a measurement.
{"formula": "NaZnAs", "space_group": "P4/nmm", "property": "Bader charges", "method": {"name": "r²SCAN, with Bader's analysis of the density", "program": "our DFT code", "known_error": "In our tests on over 100 crystals, our DFT code's and VASP's mean charges of an element differed by 0.01 e in the median, and by about 0.3 e at most, in perchlorates, where our DFT code's match a calculation with all the electrons."}, "notes": ["A Bader charge is not an oxidation state: in a salt it's usually smaller, and in an alloy it also counts how the atoms share the space.", "Our own script averages the atoms' charges, and gives any maximum of the density on a bond between two like atoms of a non-metal or metalloid to those atoms."], "structure": {"origin_choice": 2, "cell": {"a": 4.141, "c": 7.053}, "sites": [["Na", "2c", 0.25, 0.25, 0.3512], ["Zn", "2a", 0.75, 0.25, 0], ["As", "2c", 0.25, 0.25, 0.7829]], "relaxed_in": "r²SCAN", "starting_structure": "a calculated one from the Materials Project"}, "values": {"mean_charges_e": {"Na": 0.83, "Zn": 0.49, "As": -1.32}, "mean_basin_volumes_Å3": {"Na": 9.9, "Zn": 14.7, "As": 35.9}}, "ground_state": {"method": "r²SCAN", "program": "our DFT code", "energy_above_hull_meV_per_atom": 0, "magnetic_order": "none"}, "notes_on_the_results": {"notes": ["The remaining notes are on the crystal's structure and ground state.", "At its size, the gap in r²SCAN is typically 20 to 40% too narrow, by our tests, and can be under half the real one."]}, "run_times": {"this_property": ["Our DFT code, r²SCAN single point with Bader charges (6 atoms, 300 k-points): 9 s on 4 vCPUs (AMD EPYC)."]}}